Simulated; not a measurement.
{"formula": "SrCa3Hf4O12", "space_group": "Pm", "property": "Seebeck coefficient against doping and temperature", "of": {"carriers": "holes"}, "method": {"name": "Boltzmann equation at a constant relaxation time, on HSE06's bands with spin–orbit coupling, as our own script fitted them to its levels and r²SCAN's", "program": "The DFT code and BoltzTraP2 26.3.1", "known_error": "In our only tests with gaps over 1 eV in r²SCAN, on three oxides and TiCoSb, whose gaps reach 2.2 eV, it fell short of all 14 measured coefficients, typically by a third. Our checks add no k-points between the lines that a note describes, so a value can occasionally be off by several times what they show, above all where many bands cross near an edge, as in a supercell."}, "notes": ["Each mass is that of one parabolic band with as many holes and the same conductivity or Seebeck coefficient.", "The values without an axis are for grains of all orientations side by side. In so low a symmetry the axes are the conductivity's principal ones, which are found anew at each doping and temperature.", "While one sign of carrier conducts, the coefficient depends on how the relaxation time changes with energy, and not on its length. The second set of values has scattering in proportion to the density of states, which in doped crystals missed measurements by more, nearly always falling short, and sometimes had the wrong sign.", "Doping only moves the Fermi level in the static crystal's bands, which is crude at 10²¹ per cm³. Phonon drag and polarons are left out, and whether the crystal can be so doped or so heated isn't calculated.", "The remaining notes are on the crystal's structure and ground state.", "The gap in r²SCAN is typically 20 to 30% too narrow, by our tests."], "caution": "Some of these results are doubtful; see the notes after them.", "values": {"net_doping_per_cm3": [1e+18, 1e+19, 1e+20, 1e+21], "seebeck_coefficient_microvolt_per_K": {"300 K": [627, 431, 250, 116], "600 K": [777, 579, 383, 204], "900 K": [853, 655, 457, 267]}, "seebeck_coefficient_with_scattering_by_density_of_states_microvolt_per_K": {"300 K": [500, 303, 124, 5], "600 K": [651, 453, 258, 84], "900 K": [736, 538, 340, 153]}, "seebeck_coefficient_by_axis_microvolt_per_K": {"best conducting": {"300 K": [609, 413, 230, 99], "600 K": [758, 560, 365, 188], "900 K": [837, 638, 441, 252]}, "second": {"300 K": [646, 450, 272, 130], "600 K": [794, 595, 399, 215], "900 K": [866, 668, 470, 278]}, "third": {"300 K": [652, 456, 273, 132], "600 K": [794, 596, 400, 218], "900 K": [865, 667, 469, 278]}}, "conductivity_over_relaxation_time_1e18_per_ohm_m_s": {"300 K": [0.014, 0.14, 1.3, 8.3], "600 K": [0.0066, 0.066, 0.64, 5.4], "900 K": [0.0043, 0.043, 0.43, 3.9]}, "conductivity_over_relaxation_time_by_axis_1e18_per_ohm_m_s": {"best conducting": {"300 K": [0.023, 0.23, 2.0, 12], "600 K": [0.0093, 0.093, 0.9, 7.2], "900 K": [0.0056, 0.056, 0.56, 5.0]}, "second": {"300 K": [0.011, 0.11, 1.0, 7.9], "600 K": [0.0059, 0.059, 0.58, 5.1], "900 K": [0.0041, 0.041, 0.41, 3.9]}, "third": {"300 K": [0.008, 0.079, 0.75, 5.6], "600 K": [0.0045, 0.045, 0.44, 3.8], "900 K": [0.0031, 0.031, 0.31, 2.9]}}, "fermi_level_below_the_valence_band_top_eV": {"300 K": [-0.11, -0.05, 0.01, 0.09], "600 K": [-0.33, -0.21, -0.09, 0.04], "900 K": [-0.58, -0.4, -0.22, -0.03]}, "conductivity_mass_in_electron_masses": {"300 K": [2.0, 2.0, 2.2, 3.4], "600 K": [4.3, 4.3, 4.4, 5.2], "900 K": [6.5, 6.6, 6.6, 7.2]}, "seebeck_mass_in_electron_masses": {"300 K": [2.8, 2.9, 3.1, 4.3], "600 K": [4.5, 4.5, 4.6, 5.0], "900 K": [5.4, 5.4, 5.4, 5.6]}, "highest_power_factor_over_relaxation_time_1e10_W_per_m_K2_s": {"300 K": 11, "600 K": 22, "900 K": 28}, "doping_at_that_power_factor_per_cm3": {"300 K": 7e+20, "600 K": 1e+21, "900 K": 1e+21}, "seebeck_coefficient_at_that_power_factor_microvolt_per_K": {"300 K": 135, "600 K": 204, "900 K": 267}, "gap_of_these_bands_eV": 5.99}, "structure": {"cell": {"a": 5.61, "b": 8.022, "c": 5.752, "beta": 89.91}, "sites": [["Sr", "1a", -0.0015, 0, -0.0039], ["Ca", "1a", 0.4754, 0, 0.5063], ["Ca", "1b", 0.4986, 0.5, 0.415], ["Ca", "1b", 0.9782, 0.5, 0.9064], ["Hf", "2c", 0.4884, 0.2531, 0.9591], ["Hf", "2c", 0.9896, 0.2522, 0.4565], ["O", "1a", 0.5664, 0, 0.9201], ["O", "1a", 0.8894, 0, 0.4405], ["O", "1b", 0.0891, 0.5, 0.4894], ["O", "1b", 0.3858, 0.5, 1.0015], ["O", "2c", 0.1965, 0.2093, 0.7491], ["O", "2c", 0.2914, 0.1982, 0.2582], ["O", "2c", 0.6947, 0.3063, 0.6648], ["O", "2c", 0.7904, 0.3024, 0.1591]], "relaxed_in": "r²SCAN", "starting_structure": "a calculated one from the Materials Project"}, "ground_state": {"method": "r²SCAN", "program": "dft", "energy_above_hull_meV_per_atom": 8, "magnetic_order": "none"}, "notes_on_the_results": {"notes": ["The bands are r²SCAN's, corrected by a fit to HSE06's own levels at 39 k-points. Near the edges the fit misses a point that is left out of it by about 6 meV, on average.", "The bands have a gap of 5.99 eV, against a gap of 4.89 eV in r²SCAN with spin–orbit coupling.", "Within 0.3 eV of their top, the valence bands have maxima at Γ (one valley), at Γ (one valley, 0.04 eV lower), at the zone-boundary point k = (0, 0.5, 0) (one valley, 0.14 eV lower), at the zone-boundary point k = (0.5, 0, 0.5) (one valley, in one spin–orbit branch, 0.14 eV lower) and further off at other points. Here k is in the reciprocal axes of the conventional cell. Valleys with a barrier of under 15 meV between them count as one. Where the coupling parts the spins, a valley that is named for a point may lie beside it. Where two bands cross, the interpolation can make the crossing look like a valley.", "The sums count the calculated bands' states within 1.2 eV of the band edges, with BoltzTraP2's limit on the Fermi function's argument (fd._FD_XMAX) set to 60. For the second set, our script finds the mean squared velocity at each energy in bins of 0.005 meV, on up to eight randomly shifted k-meshes.", "BoltzTraP2 interpolated the bands from 679 k-points that symmetry leaves distinct, and misses further points near the edges by about 1 meV. The crystal's lattice planes lie up to 8.0 Å apart, so each k-point near a band edge was put on a line of 12 across the zone, at right angles to those planes. As a check, the sums were repeated with lines of half as many, and with a Fourier series that is smoother from one line to the next, each time with other random shifts. That changes the given tables of Seebeck coefficients and conductivities by 5% or less, with a coefficient's size taken as at least 86 μV/K and at most 500.", "The highest power factor is sought among the dopings of 10¹⁷ to 10²¹ per cm³ that give the coefficient the carriers' own sign, and leave the Fermi level within 0.5 eV of the gap. At 600 and 900 K it is still rising at one of those limits."]}, "run_times": {"this_property": ["r²SCAN+SOC single point with band energies, 6 runs (20 atoms, 36 k-points): from 23 s (bands at 4 k-points) to 98 s (bands at 62 k-points) on 16 vCPUs (Intel Xeon), summing to 6.5 min.", "Gaussian-process model of a hybrid's correction to the bands, 3 runs: 1 to 2 s each on 4 vCPUs (AMD EPYC), summing to 5 s.", "HSE06+SOC single point with band energies, 4 runs (20 atoms, 16 k-points, light settings): from 63 s (bands at 6 k-points) to 4.1 min (bands at 9 k-points) on 32 vCPUs, summing to 9.7 min.", "r²SCAN+SOC single point with band energies, 7 runs (20 atoms, 36 k-points): from 92 s to 9.4 min (both of those: bands at 71 k-points) on 16 vCPUs (Intel Xeon), summing to 25 min.", "BoltzTraP2, band interpolation and Boltzmann transport, 3 runs (20 atoms, 44 bands): from 64 s (422 irreducible k-points) to 76 s (679 irreducible k-points) on 4 vCPUs (Intel Xeon), summing to 3.5 min.", "BoltzTraP2, band interpolation and search for valleys (20 atoms, 44 bands, 186 irreducible k-points): 5 s on 4 vCPUs (Intel Xeon).", "Together these used 14 vCPU-hours."]}}